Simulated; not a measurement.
{"formula": "NaNb3Cl8", "space_group": "R-3m", "property": "refractive index and optical absorption", "method": {"name": "r²SCAN by independent particles, moved to HSE06's gap, without excitons, local fields, phonons or spin–orbit coupling", "program": "dft", "known_error": "We have no test on magnets, and in our tests on 54 other crystals with direct gaps over 1.2 eV, it missed the refractive index measured below the gap by 3% on average."}, "notes": ["In a magnet one shift for all transitions is crude, and those within an ion's own shell, which colour many such crystals, are missing. Its magnetic order, with its orbitals, has less symmetry than the given structure, and so adds to any difference between polarisations. Domains, or warmth, would average that part out.", "The onsets share the error of HSE06's gap. In our one test on a magnet of a 4d or 5d metal HSE06's gap was about 2 eV wider than the measured one, and in 44 magnetic insulators of 3d metals it missed by 0.7 eV on average.", "The remaining notes are on the crystal's structure and ground state.", "r²SCAN can choose the wrong magnetic order, or give one to a crystal that really has none."], "caution": "Some of these results are doubtful; see the notes after them.", "values": {"refractive_index_at_long_wavelengths": 2.35, "electronic_permittivity": 5.51, "refractive_index_at_589_nm": 2.11, "refractive_index_at_589_nm_by_polarisation": {"across c": 2.25, "along c": 1.99}, "birefringence_at_long_wavelengths": 0.573, "birefringence_at_589_nm": 0.422, "abbe_number": null, "onset_of_direct_absorption_at_1_per_μm_eV": 1.77, "onset_above_band_gap_eV": 0.02, "onset_of_direct_absorption_at_10_per_μm_eV": 1.88, "direct_absorption_at_589_nm_per_μm": 20, "efficiency_of_an_ideal_solar_cell_0.5_μm_thick_by_direct_absorption_percent": 27.0}, "structure": {"cell": {"a": 6.811, "c": 42.197}, "sites": [["Na", "3a", 0, 0, 0], ["Na", "3b", 0, 0, 0.5], ["Nb", "18h", 0.1347, 0.8653, 0.0882], ["Cl", "6c", 0, 0, 0.1324], ["Cl", "6c", 0, 0, 0.3903], ["Cl", "18h", 0.1648, 0.8352, 0.2122], ["Cl", "18h", 0.1646, 0.8354, 0.9524]], "relaxed_in": "r²SCAN", "starting_structure": "a calculated one from the Materials Cloud three-dimensional crystals database, as copied in the data set Massive Atomic Diversity"}, "ground_state": {"method": "r²SCAN", "program": "dft", "energy_above_hull_meV_per_atom": 35, "magnetic_order": "antiferromagnetic"}, "notes_on_the_results": {"notes": ["Every transition is moved up by 0.67 eV, which makes the least direct gap 1.77 eV, as in HSE06. That is also its band gap, to within 0.02 eV.", "The transition across r²SCAN's least direct gap, at Γ, is weak: its Kane energy 2|p|²/m is 0.09 eV, as a mean over polarisations (0.14 across c and 0.00 along c). The first transition at that point whose mean Kane energy is 1 eV or more lies 2.71 eV higher.", "Some polarisation reaches 1 per μm at 1.77 eV, and at 2.63 eV all of them do, a spread of 0.86 eV. By axis, it is first reached at 1.77 eV across c and 2.63 eV along c.", "Up to 9 eV, the mean ε₂, smoothed, has 6 peaks, of which the lowest in energy and the most prominent are 4.8 at 2.0 eV, 5.8 at 3.9 eV, 5.8 at 4.6 eV and 7.1 at 7.9 eV.", "Light of 589 nm lies above the direct gap, so the index there is the real part of a complex one, which we haven't tested and which can change fast with the wavelength. The mean index doesn't rise from 656 nm to 486, where it is 3.36 and 2.02, so it has no Abbe number.", "Sunlight (AM1.5G) offers 21.0 mA/cm² above the band gap of 1.75 eV, of which a film 500 nm thick on a mirror, with no reflection at its front, absorbs 20.2. With only the radiative loss of a perfect absorber with that gap, a film's efficiency would be 27.0%.", "The order of its spins splits polarisations that the given structure makes alike, so the spread of the onsets is unsure, and the birefringence may owe something to that order.", "The remaining notes are on the crystal's structure and ground state.", "In its magnetic order, a distortion shifts atoms by up to 0.02 Å, which is averaged out in the structure that is given.", "Without a U, the gap in r²SCAN of a compound with moments on an open d shell can be several times too narrow."]}, "run_times": {"this_property": ["HSE06 single point with band energies (24 atoms, 15 k-points, bands at 5 k-points, spin-polarised): 2.0 min on 16 vCPUs (AMD EPYC).", "r²SCAN single point with independent-particle optics, 2 runs (24 atoms, 128 k-points, spin-polarised): 3.9 min (1 k-point for the optics, 65 empty bands) and 79 min (134 empty bands) on 16 vCPUs (AMD EPYC).", "Together these used 23 vCPU-hours."]}}